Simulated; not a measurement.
{"formula": "Li4SrP2", "space_group": "R-3m", "property": "refractive index and optical absorption", "method": {"name": "r²SCAN by independent particles, moved to HSE06's gap, without excitons, local fields, phonons or spin–orbit coupling", "program": "dft", "known_error": "In our tests on 54 crystals with direct gaps over 1.2 eV, it missed the refractive index measured below the gap by 3% on average, while Abbe numbers were about a quarter too high, and absorption near the edge was often only half the measured."}, "notes": ["The onsets share the error of HSE06's gap. In our tests on 150 semiconductors to which it gave 1 to 4 eV, HSE06 missed the measured gap by 0.3 eV on average, and was up to about 1 eV too narrow in ionic ones.", "The remaining notes are on the crystal's structure and ground state.", "The gap in r²SCAN is typically 20 to 30% too narrow, by our tests."], "structure": {"cell": {"a": 4.284, "c": 23.526}, "sites": [["Li", "6c", 0, 0, 0.1377], ["Li", "6c", 0, 0, 0.4298], ["Sr", "3a", 0, 0, 0], ["P", "6c", 0, 0, 0.2458]], "relaxed_in": "r²SCAN", "starting_structure": "a calculated one from the Materials Project"}, "values": {"refractive_index_at_long_wavelengths": 2.59, "electronic_permittivity": 6.73, "refractive_index_at_589_nm": 2.94, "refractive_index_at_589_nm_by_polarisation": {"across c": 2.85, "along c": 3.12}, "birefringence_at_long_wavelengths": 0.146, "birefringence_at_589_nm": 0.266, "abbe_number": null, "onset_of_direct_absorption_at_1_per_μm_eV": 2.72, "onset_above_band_gap_eV": 1.07, "onset_of_direct_absorption_at_10_per_μm_eV": 2.82, "direct_absorption_at_589_nm_per_μm": 0, "efficiency_of_an_ideal_solar_cell_0.5_μm_thick_by_direct_absorption_percent": 4.9}, "ground_state": {"method": "r²SCAN", "program": "dft", "energy_above_hull_meV_per_atom": 0, "magnetic_order": "none"}, "notes_on_the_results": {"notes": ["Every transition is moved up by 0.25 eV, which makes the least direct gap 2.47 eV, as in HSE06. The band gap in HSE06 is 1.65 eV, and without phonons nothing is absorbed between the two.", "The transition across r²SCAN's least direct gap, at Γ, is weak: its Kane energy 2|p|²/m is 0.40 eV, as a mean over polarisations (0.60 across c and 0.00 along c). That is summed over the 2 transitions within about 0.03 eV of the lowest. The first transition at that point whose mean Kane energy is 1 eV or more lies 0.29 eV higher.", "The polarisations' onsets lie close together: their spread, from where one reaches 1 per μm to where all do, is 0.01 eV.", "Up to 9 eV, the mean ε₂, smoothed, has peaks of 10 at 3.2 eV, 9.0 at 4.0 eV, 10 at 4.7 eV and 8.9 at 6.5 eV.", "The mean index rises by 0.4390 from 656 to 486 nm, for an Abbe number of 4.4, which doesn't count, since the crystal absorbs at or near those wavelengths.", "Sunlight (AM1.5G) offers 24.1 mA/cm² above the band gap of 1.65 eV, of which a film 500 nm thick on a mirror, with no reflection at its front, absorbs 4.1 by direct transitions. With only the radiative loss of a perfect absorber with that gap, a film's efficiency would be 4.9%. With so indirect a gap a real film also absorbs with a phonon's help, as silicon does, and could be far more efficient."]}, "run_times": {"this_property": ["HSE06 single point with band energies (7 atoms, 196 k-points, bands at 1 k-point): 10 s on 16 vCPUs (AMD EPYC).", "r²SCAN single point with independent-particle optics, 2 runs (7 atoms, 196 k-points): 8 s (1 k-point for the optics, 17 empty bands) and 78 s (31 empty bands) on 4 vCPUs (AMD EPYC).", "Together these used 8.4 vCPU-minutes."]}}